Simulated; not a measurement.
{"formula": "Ca2TiO4", "space_group": "I4/mmm", "property": "band gap", "method": {"name": "HSE06, without phonons or spin–orbit coupling, but for the values that name the coupling", "program": "dft", "known_error": "In our tests on 25 oxides of early transition metals to which it gave 2 to 4 eV, HSE06 missed the measured gap, mostly an edge of absorption, by 0.4 eV on average, and was usually too wide."}, "notes": ["Coordinates of k are in the reciprocal axes of the conventional cell."], "caution": "The crystal's structure or ground state is in some doubt; see the notes after the results.", "structure": {"cell": {"a": 3.817, "c": 11.887}, "sites": [["Ca", "4e", 0, 0, 0.3538], ["Ti", "2a", 0, 0, 0], ["O", "4c", 0, 0.5, 0], ["O", "4e", 0, 0, 0.1657]], "relaxed_in": "r²SCAN", "starting_structure": "a calculated one from the Materials Project"}, "values": {"band_gap_eV": 3.44, "gap_type": "indirect", "valence_top_at": "zone-boundary point k = (0.5, 0.5, 0)", "conduction_bottom_at": "Γ", "least_direct_gap_eV": 3.76, "least_direct_gap_at": "Γ", "band_gap_with_spin_orbit_eV": 3.44}, "ground_state": {"method": "r²SCAN", "program": "dft", "energy_above_hull_meV_per_atom": 43, "band_gap_eV": 2.35, "magnetic_order": "none"}, "notes_on_the_results": {"notes": ["Spin–orbit coupling doesn't change the gap in r²SCAN on this structure, and so is taken not to change HSE06's.", "The remaining notes are on the crystal's structure and ground state.", "The crystal lies 43 meV per atom above another structure of this formula, one built by analogy with a form of Ca₂GeO₄, in space group Pnma."]}, "run_times": {"this_property": ["HSE06 single point with band energies (7 atoms, 147 k-points, bands at 5 k-points): 9 s on 16 vCPUs (Intel Xeon).", "r²SCAN+SOC single point with band energies (7 atoms, 100 k-points, with a search for the band edges over many further k-points): 8 s on 16 vCPUs (AMD EPYC).", "Together these used 4.5 vCPU-minutes.", "Of these, the runs added for a study of the band edges with spin–orbit coupling (methods run: r²SCAN+SOC) used 2.1 vCPU-minutes.", "A calculation may also rest on runs that weren't added for it."]}}